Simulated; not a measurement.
{"formula": "Ca6MgZn2", "space_group": "Immm", "property": "plasma frequency and Fermi velocity", "method": {"name": "r²SCAN", "program": "The DFT code and BoltzTraP2 26.3.1", "known_error": "In our tests on 28 metals, its plasma frequencies missed the measured ones by 13% in the median and were mostly too high, most of all in the magnets Fe and FeSn, at 1.7 and 2.6 times the measured."}, "notes": ["BoltzTraP2 interpolated the bands from 3187 irreducible k-points. The sums over the Fermi surface are at 300 K, without spin–orbit coupling. The plasma frequency is Drude's, unscreened. All electrons are taken to have one mean free path λ, which isn't calculated. Correlations that make electrons heavier are left out."], "values": {"plasma_frequency_eV": 2.82, "rms_fermi_velocity_1e5_m_per_s": 3.23, "resistivity_times_mean_free_path_1e-16_ohm_m2": 21.7, "lowest_plasma_frequency_eV": 2.64, "highest_plasma_frequency_eV": 3.02, "resistivity_times_mean_free_path_along_best_axis_1e-16_ohm_m2": 18.8, "resistivity_times_mean_free_path_along_worst_axis_1e-16_ohm_m2": 24.3}, "structure": {"cell": {"a": 10.064, "b": 10.52, "c": 11.174}, "sites": [["Ca", "8l", 0, 0.1976, 0.2458], ["Ca", "8m", 0.3093, 0, 0.3303], ["Ca", "8n", 0.285, 0.1847, 0], ["Mg", "2a", 0, 0, 0], ["Mg", "2c", 0.5, 0.5, 0], ["Zn", "4g", 0, 0.3314, 0], ["Zn", "4j", 0.5, 0, 0.1139]], "relaxed_in": "r²SCAN", "starting_structure": "a calculated one from the Alexandria database"}, "ground_state": {"method": "r²SCAN", "program": "dft", "energy_above_hull_meV_per_atom": 9, "magnetic_order": "none"}, "notes_on_the_results": {"notes": ["The plasma frequency is 3.02 eV along a, 2.79 along b and 2.64 along c, with a root mean square of 2.82. On their own k-mesh, these sums have 0.96 states per eV and atom at the Fermi level.", "The resistivity times λ is 18.8 × 10⁻¹⁶ Ω m² along a, 22.7 along b and 24.3 along c, with a harmonic mean of 21.7."]}, "run_times": {"this_property": ["r²SCAN single point with band energies, 12 runs (18 atoms, 96 k-points): from 14 s (bands at 64 k-points) to 3.7 min (bands at 1,593 k-points) on 16 vCPUs, summing to 15 min.", "BoltzTraP2, band interpolation and Boltzmann transport, 5 runs (18 atoms): from 3 s (12 bands, 27 irreducible k-points) to 9 s (12 bands, 1,166 irreducible k-points) on 4 vCPUs (Intel Xeon), summing to 21 s.", "BoltzTraP2, band interpolation and Boltzmann transport (18 atoms, 12 bands, 3,187 irreducible k-points): 35 s on 32 vCPUs (Intel Xeon).", "Together these used 4.3 vCPU-hours."]}}